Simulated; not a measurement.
{"formula": "Mg3PdIn", "space_group": "C2/m", "property": "plasma frequency and Fermi velocity", "method": {"name": "r²SCAN", "program": "The DFT code and BoltzTraP2 26.3.1", "known_error": "In our tests on 28 metals, its plasma frequencies missed the measured ones by 13% in the median and were mostly too high, most of all in the magnets Fe and FeSn, at 1.7 and 2.6 times the measured."}, "notes": ["BoltzTraP2 interpolated the bands from 770 irreducible k-points. The sums over the Fermi surface are at 300 K, without spin–orbit coupling. The plasma frequency is Drude's, unscreened. All electrons are taken to have one mean free path λ, which isn't calculated. Correlations that make electrons heavier are left out."], "structure": {"cell": {"a": 10.196, "b": 4.572, "c": 8.832, "beta": 92.78}, "sites": [["Mg", "4i", 0.0918, 0, 0.3612], ["Mg", "4i", 0.1293, 0, 0.8991], ["Mg", "4i", 0.3865, 0, 0.3647], ["Pd", "4i", 0.2462, 0, 0.6162], ["In", "4i", 0.4118, 0, 0.8688]], "relaxed_in": "r²SCAN", "starting_structure": "a calculated one from the Alexandria database"}, "values": {"plasma_frequency_eV": 4.92, "rms_fermi_velocity_1e5_m_per_s": 8.76, "resistivity_times_mean_free_path_1e-16_ohm_m2": 19.0, "lowest_plasma_frequency_eV": 4.09, "highest_plasma_frequency_eV": 5.51, "resistivity_times_mean_free_path_along_best_axis_1e-16_ohm_m2": 14.6, "resistivity_times_mean_free_path_along_worst_axis_1e-16_ohm_m2": 25.9}, "ground_state": {"method": "r²SCAN", "program": "dft", "energy_above_hull_meV_per_atom": 21, "magnetic_order": "none"}, "notes_on_the_results": {"notes": ["The plasma frequency is 5.51 eV along b, 5.05 at 19° from the normal to the ab plane and 4.09 at 19° from a, with a root mean square of 4.92. On their own k-mesh, these sums have 0.25 states per eV and atom at the Fermi level.", "The resistivity times λ is 14.6 × 10⁻¹⁶ Ω m² along b, 19.6 at 22° from the normal to the ab plane and 25.9 at 18° from [10−1], with a harmonic mean of 19.0."]}, "run_times": {"this_property": ["r²SCAN single point with band energies, 5 runs (10 atoms, 240 k-points): from 11 s (bands at 105 k-points) to 20 s (bands at 770 k-points) on 16 vCPUs (AMD EPYC), summing to 78 s.", "BoltzTraP2, band interpolation and Boltzmann transport, 3 runs (10 atoms, 5 bands): from 11 s (105 irreducible k-points) to 14 s (770 irreducible k-points) on 4 vCPUs (AMD EPYC), summing to 37 s.", "Together these used 23 vCPU-minutes."]}}